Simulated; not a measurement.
{"formula": "K2ZnSnSe4", "space_group": "I-42m", "property": "Bader charges", "method": {"name": "r²SCAN+rVV10, with Bader's analysis of the density", "program": "our DFT code", "known_error": "In our tests on over 100 crystals, our DFT code's and VASP's mean charges of an element differed by 0.01 e in the median, and by about 0.3 e at most, in perchlorates, where our DFT code's match a calculation with all the electrons."}, "notes": ["A Bader charge is not an oxidation state: in a salt it's usually smaller, and in an alloy it also counts how the atoms share the space.", "Our own script averages the atoms' charges, and gives any maximum of the density on a bond between two like atoms of a non-metal or metalloid to those atoms.", "The values leave out spin–orbit coupling.", "The remaining notes are on the crystal's structure and ground state.", "The gap in r²SCAN+rVV10 is typically 20 to 30% too narrow, by our tests."], "values": {"mean_charges_e": {"K": 0.81, "Zn": 0.81, "Sn": 1.27, "Se": -0.92}, "mean_basin_volumes_Å3": {"K": 19.9, "Zn": 14.7, "Sn": 19.9, "Se": 34.8}}, "structure": {"cell": {"a": 8.002, "c": 6.669}, "sites": [["K", "4c", 0, 0.5, 0], ["Zn", "2a", 0, 0, 0], ["Sn", "2b", 0, 0, 0.5], ["Se", "8i", 0.168, 0.168, 0.246]], "relaxed_in": "r²SCAN+rVV10", "starting_structure": "a calculated one, made by putting other elements into a structure from the Materials Project or the Crystallography Open Database and relaxing it with the learned potential PET-OMat"}, "ground_state": {"method": "r²SCAN+rVV10", "program": "our DFT code", "energy_above_hull_meV_per_atom": 0, "magnetic_order": "none"}, "run_times": {"this_property": ["Our DFT code, r²SCAN+rVV10 single point with Bader charges (8 atoms, 192 k-points): 39 s on 4 vCPUs (Intel Xeon)."]}}